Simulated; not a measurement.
{"formula": "GeS", "space_group": "P2_12_12_1", "property": "large polarons", "method": {"name": "r²SCAN, by Fröhlich's model and Feynman's solution of it, from the band masses, the Born charges and the vibrations at Γ", "program": "dft", "known_error": "In our tests on six simple semiconductors and halides, the electrons' coupling lay within 20% of the value that follows from measurements in five (listed by Devreese, arXiv:cond-mat/0004497) and was half of it in CuCl (whose measured phonon we took from memory), and holes, edges of d or f bands and compounds of Pb, Bi or Po weren't tested."}, "notes": ["Masses are in electron masses, at the polar phonons' energy from each band edge, and α is the Fröhlich coupling. The model leaves out short-range forces, which can trap a carrier whatever its α.", "Here k is in the reciprocal vectors of the cell that is given.", "The remaining notes are on the crystal's structure and ground state.", "The gap in r²SCAN is typically 20 to 30% too narrow, by our tests."], "caution": "Some of these results are doubtful; see the notes after them.", "values": {"electron_frohlich_coupling": 0.833, "electron_polaron_binding_meV": 25, "electron_polaron_mass_m_e": 0.43, "hole_frohlich_coupling": 1.09, "hole_polaron_binding_meV": 33, "hole_polaron_mass_m_e": 1.1, "mean_longitudinal_polar_phonon_meV": 30}, "structure": {"cell": {"a": 5.689, "b": 5.739, "c": 11.359}, "sites": [["Ge", "4a", 0.2309, 0.1453, 0.2509], ["Ge", "4a", 0.2343, 0.4844, 0.971], ["S", "4a", 0.1846, 0.5803, 0.2615], ["S", "4a", 0.1886, 0.8989, 0.544]], "relaxed_in": "r²SCAN", "starting_structure": "a calculated one from the Alexandria database"}, "ground_state": {"method": "r²SCAN", "program": "dft", "energy_above_hull_meV_per_atom": 95, "magnetic_order": "none"}, "notes_on_the_results": {"notes": ["ε∞ is 9.06 and ε₀ is 17.2, and 1/ε∞ − 1/ε₀, as a mean over directions, is 0.0522. The longitudinal polar modes that screen most lie between 14 and 41 meV.", "Electrons, at a point near k = (0, 0.49, 0): the conductivity mass is 0.36, and α uses ⟨√m⟩² = 0.53, over 2 bands. Summed over the polar modes, α is 0.83, and with a mean phonon of 30 meV the length √(ħ/2mω) is 15.4 Å. The polaron is bound by 25.4 meV, and its mass is 0.43. With the band's anisotropy, the coupling adds to the polaron's mass, to first order, as α = 1.11 would in a round band. By direction and band, the masses run from about 0.18 to 1.6 or more, so one mass stands for them only roughly. Another valley at Γ, 0.06 eV further from the gap, is left out.", "Holes, at a point near k = (0, 0.33, 0): the conductivity mass is 0.93, and α uses ⟨√m⟩² = 0.92. Summed over the polar modes, α is 1.09, and with a mean phonon of 30 meV the length √(ħ/2mω) is 11.7 Å. The polaron is bound by 33.3 meV, and its mass is 1.1.", "Each band within 0.12 eV of an edge is calculated out to 0.4 Å⁻¹ from it, and interpolated smoothly between the calculated directions. The conductivity mass is from the carriers' mean squared speed in those bands, by Boltzmann's weights. Their kT is set to two fifths of the phonons' energy, so that a parabolic band's current would be carried at that energy.", "For the coupling and the range of masses, a band is taken as a parabola in each direction, which understates α and the polaron's mass where it flattens further out. Where it doesn't reach the phonons' energy, the parabola is fitted where it comes nearest to that, and is rough. In the coupling, a split-off band counts by its Boltzmann factor at 300 K, or is left out if it's over 0.04 eV away and flat in some direction. A polaron's mass is the conductivity mass times the factor that Feynman's whole solution gives for the ellipsoid that best fits its band.", "In this method a strain lowers the structure's energy, so it is mechanically unstable, and these values are for it undistorted.", "With so narrow a calculated gap, ε∞ and a light band's mass can be far off, and the polarons' values with them.", "The remaining notes are on the crystal's structure and ground state.", "Another structure of this formula, a measured one (COD 2107064) in space group Pnma, whose strongest bonds, judged by their lengths, form layers, lies 51 meV per atom below the crystal."]}, "run_times": {"this_property": ["r²SCAN DFPT Γ-point phonons, permittivity and Born charges with their ground state (16 atoms, 64 k-points, further k-points of its own for the field's response): 3.5 min on 16 vCPUs (Intel Xeon).", "r²SCAN single point with band energies, 2 runs (16 atoms, 24 k-points, bands at 98 k-points): 27 s each on 16 vCPUs (Intel Xeon).", "r²SCAN single point with band energies, 2 runs (16 atoms, 24 k-points, bands at 4 k-points): 17 to 19 s each on 4 vCPUs (Intel Xeon).", "Together these used 73 vCPU-minutes."]}}